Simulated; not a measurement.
{"formula": "YTcO4Br", "space_group": "C2/m", "property": "magnetic ground state among collinear orders", "method": {"name": "r²SCAN", "program": "dft", "known_error": "On insulators without a U in our tests, it told rightly whether a magnet has a net moment or is an antiferromagnet in 124 of 135, missed measured ordered moments by 0.4 μB on average, and gave an order to 9 of 22 that really have none. Its competing phases and elements may have used any of our builds. Put on one zero, their energies agreed within 0.13 meV per atom in nine of ten, but about one magnetic run in fifty ended in another state."}, "notes": ["The moments are spins alone, and a site's is that within a sphere whose radius is about 0.4 of its atom's shortest bond. That holds only a third to three quarters of a 4d or 5d ion's spin.", "A label such as O3 counts that element's sites, in the structure's order."], "caution": "Some of these results are doubtful; see the notes after them.", "values": {"magnetic_order": "antiferromagnetic", "kind_of_order_is_decided_in_this_method": false, "net_moment_μB_per_formula_unit": 0.0, "site_moments_μB": {"Tc": [0.41, -0.41], "O3": [0.08, -0.08]}, "list_of_orders": [{"order": "the ground state's order (spins opposed in none of the Tc–Tc pairs at 4.14 Å, all at 4.56 Å and all at 4.89 Å)", "energy_meV_per_magnetic_atom": -0.5}, {"order": "spins opposed in all of the Tc–Tc pairs at 4.14 Å, none at 4.56 Å and all at 4.89 Å", "energy_meV_per_magnetic_atom": -0.1}, {"order": "spins opposed in all of the Tc–Tc pairs at 4.14 Å, all at 4.56 Å and none at 4.89 Å", "energy_meV_per_magnetic_atom": 0.0}, {"order": "parallel spins", "energy_meV_per_magnetic_atom": 0}]}, "structure": {"cell": {"a": 10.512, "b": 7.02, "c": 6.865, "beta": 104.37}, "sites": [["Y", "4i", 0.227, 0, 0.1055], ["Tc", "4i", 0.369, 0, 0.7197], ["O", "4i", 0.2894, 0, 0.4683], ["O", "4i", 0.4621, 0, 0.2111], ["O", "8j", 0.196, 0.3183, 0.1431], ["Br", "4i", 0.0123, 0, 0.7532]], "relaxed_in": "r²SCAN", "starting_structure": "a calculated one from the Alexandria database"}, "ground_state": {"method": "r²SCAN", "program": "dft", "energy_above_hull_meV_per_atom": 27}, "notes_on_the_results": {"notes": ["By their coarse meshes of k-points, the list's energies can be several meV off.", "The lowest orders that were compared lie within 1 meV per magnetic atom of each other, so in this method the crystal would order only below about 10 K, if at all, unless other pairs of spins couple more strongly.", "The magnetic order is undecided, since the lowest states are too close to rank with confidence. One of them has a net moment of 1.0 μB per formula unit, and the values are for another. Spins are parallel out to 4.14 Å, and opposed in all of the Tc–Tc pairs at 4.56 Å and in all at 4.89 Å. The spins form (001) layers 2.9 to 3.7 Å apart, two up and two down.", "This is the lowest state found from 13 collinear starts. The list's distances and energies, per Tc, are from rougher runs with fewer k-points, on the structure relaxed from parallel spins. With the full k-points, and relaxed only where that promised a gain, this state lies 0.5 meV per Tc below parallel spins. Relaxing this order promised next to no gain, so its structure is the one to which the parallel start relaxed. The gap depends on the order: in r²SCAN and on the same k-points, another state, with a net moment of 1.0 μB per formula unit, has a gap that is 0.17 eV narrower. The list leaves out further states, from +0.3 up.", "Without a U, the gap in r²SCAN of a compound with moments on an open d shell can be several times too narrow."]}}